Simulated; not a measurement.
{"formula": "Bi2O3", "space_group": "P2_1/c", "property": "an insulator's quasiparticle gap, as photoemission measures it", "method": {"name": "G₀W₀, starting from the crystal as relaxed in r²SCAN", "program": "dft", "settings": {"start": "HSE06"}, "as_run": ["G₀W₀ from HSE06, by the DFT code, on the structure that r²SCAN relaxed in the DFT code, with the screening's full dependence on frequency and without spin–orbit coupling or phonons."], "by_quantity": ["band gap, least direct gap: G₀W₀ from HSE06"], "in_general": "One step of many-body perturbation theory corrects a starting functional's band edges for screened exchange and correlation. Excitons, phonons and spin–orbit coupling, which usually lower absorption edges, are left out. Started from r²SCAN it averaged 0.1 eV above 24 simple solids' measured gaps, and started from HSE06 0.3, scattering by 0.2. From r²SCAN, shallow filled d levels left gaps too narrow, by 1.4 eV in CuCl and 0.5 in ZnO, probably partly because our basis is incomplete. The DFT code calculates the quasiparticle levels. Our own scripts extrapolate them in plane waves and k-points, interpolate the corrections onto the crystal's denser bands, and for heavy atoms may estimate spin–orbit coupling from its effect in r²SCAN."}, "notes": ["G₀W₀ from HSE06, by the DFT code, on the structure that r²SCAN relaxed in the DFT code, with the screening's full dependence on frequency and without spin–orbit coupling or phonons."], "caution": "Some of these results are doubtful; see the notes after them.", "structure": {"cell": {"a": 5.87, "b": 8.222, "c": 7.514, "beta": 112.94}, "sites": [["Bi", "4e", 0.0239, 0.1821, 0.3623], ["Bi", "4e", 0.4589, 0.5419, 0.723], ["O", "4e", 0.232, 0.5288, 0.9911], ["O", "4e", 0.2652, 0.5478, 0.3731], ["O", "4e", 0.277, 0.1963, 0.2084]], "relaxed_in": "r²SCAN", "starting_structure": "a measured one from the Crystallography Open Database"}, "values": {"band_gap_by_G₀W₀_from_HSE06_in_eV": 3.87, "least_direct_gap_by_G₀W₀_from_HSE06_in_eV": 4.05, "excess_of_the_least_direct_gap_over_the_band_gap_by_G₀W₀_from_HSE06_in_eV": 0.17}, "notes_on_the_results": {"notes": ["Band gap by G₀W₀: 3.87 eV, indirect, from a point near k = (0.14, 0, −0.53) to Γ. The least direct gap is 4.05 eV, at a point near k = (0.26, 0, 0.28). Here k is in the reciprocal axes of the conventional cell.", "In HSE06, G₀W₀'s two edge states lie 3.36 eV apart. With bare exact exchange in place of HSE06's exchange and correlation they would lie 9.6 eV apart, so screening takes back 5.7 eV. The quasiparticles' weights Z are 0.78 at the top and 0.83 at the bottom.", "Convergence: 20 k-points, with the screening and the empty bands cut off at 100 eV, give an unconverged 3.52 eV. Extrapolating the mesh, from 8 and 20 points, changes that by −0.02 eV. Extrapolating the basis, by runs with harder PAW files and cutoffs of up to 260 eV on a coarser mesh, from r²SCAN, and by a remainder that is fitted to higher cutoffs in small cells, changes it by +0.38 eV. An edge lies between the mesh's points, where the correction is interpolated. The numerical error is about ±0.08 eV, mostly from the basis.", "Spin–orbit coupling narrows r²SCAN's gap by 0.28 eV."], "on_the_method": {"caveats": ["An edge lies between the mesh's points, where the correction is interpolated. The numerical error is about ±0.08 eV, mostly from the basis."], "uncertainty_of_the_calculation": {"band gap": "0.08 eV"}}}, "run_times": {"this_calculation": ["G₀W₀@HSE06 quasiparticle energies with their ground state, 2 runs (20 atoms, 854 bands, 100 eV screening cutoff): 5.2 min (8 k-points) and 12 min (20 k-points) on 16 vCPUs (AMD EPYC).", "G₀W₀@r²SCAN quasiparticle energies with their ground state, 2 runs (20 atoms, 2 k-points): 47 s (854 bands, 100 eV screening cutoff) and 1.8 min (944 bands, 105 eV screening cutoff) on 4 vCPUs (AMD EPYC).", "G₀W₀@r²SCAN quasiparticle energies with their ground state, 2 runs (20 atoms, 2 k-points): 1.9 min (1,735 bands, 165 eV screening cutoff) and 7.3 min (3,307 bands, 260 eV screening cutoff) on 16 vCPUs (AMD EPYC).", "r²SCAN single point with band energies, 2 runs (20 atoms, 36 k-points): 9 s (bands at 4 k-points) and 10 s (bands at 8 k-points) on 4 vCPUs (AMD EPYC).", "r²SCAN+SOC single point with band energies (20 atoms, 36 k-points, with a search for the band edges over many further k-points): 11 min on 16 vCPUs (AMD EPYC).", "Together these used 10 vCPU-hours."]}}